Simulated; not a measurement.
{"formula": "Na2SrGeS4", "space_group": "R3c", "property": "relaxed structure and ground state", "method": {"name": "r²SCAN+D3", "program": "dft", "in_general": "The crystal is relaxed with density functional theory in a plane-wave PAW code, using r²SCAN+D3, with spin. That is r²SCAN, a meta-GGA functional, with the D3(BJ) correction for dispersion forces. DFT starts from a learned potential's guess (PET-MAD or PET-OMat) where that lies near the starting structure, and from the starting structure too where the guess goes far. A few collinear magnetic orders are tried wherever a moment survives, and the relaxation keeps the starting symmetry unless such an order lowers it. All this is at 0 K, for perfectly ordered crystals, without zero-point energy, spin–orbit coupling or a Hubbard U. D3 adds an attraction between pairs of atoms, whose strength goes by their elements and their numbers of neighbours. It is used with Becke–Johnson damping and without its three-body term. D4 has one, but its pair terms differ too, since they depend on charges and have other fitted numbers. In the binding between layers, chains or molecules, that difference outweighed the triples in about half of 38 crystals that we compared. For some elements the pairs' strength can change abruptly with the number of neighbours, which put steps of up to 75 meV per atom in the energies of their measured crystals as we scaled the cells. Such steps turned up with Cr, Mn, Fe, Co, Ni, Ge, Mo, Tc, Ru, Pd, In, Sn, W, Re, Tl and Pb, though seldom with some of them."}, "notes": ["The dispersion term of r²SCAN+D3 can change abruptly with an atom's number of neighbours. As we scaled measured crystals' cells, this put steps of up to 5 meV per atom in the energies of some with Ge. We didn't check this crystal or its elements' references for such a step. One could make its cell and energy wrong."], "structure": {"cell": {"a": 23.423, "c": 6.899}, "sites": [["Na", "18b", 0.006, 0.4647, 0], ["Na", "18b", 0.0665, 0.3579, 0.8159], ["Sr", "18b", 0.1451, 0.0096, 0.2762], ["Ge", "18b", -0.0003, 0.1908, 0.7791], ["S", "18b", 0.0023, 0.2541, 0.5329], ["S", "18b", 0.0078, 0.1051, 0.6835], ["S", "18b", 0.0753, 0.2533, 0.9931], ["S", "18b", 0.1852, 0.4252, 0.6142]], "relaxed_in": "r²SCAN+D3", "starting_structure": "a measured one from the Crystallography Open Database", "before_relaxation": {"space_group": "R3c", "cell": {"a": 23.543, "c": 6.946}, "sites": [["Na", "18b", 0.0043, 0.465, 0], ["Na", "18b", 0.0636, 0.3544, 0.8247], ["Sr", "18b", 0.1475, 0.0087, 0.2852], ["Ge", "18b", 0.0008, 0.1892, 0.7867], ["S", "18b", 0.0023, 0.2504, 0.5418], ["S", "18b", 0.0067, 0.1022, 0.6912], ["S", "18b", 0.0779, 0.2486, 0.9951], ["S", "18b", 0.1849, 0.4273, 0.6203]]}}, "values": {"volume_Å3_per_atom": 22.76, "density_g_per_cm3": 3.05, "formation_energy_eV_per_atom": -1.416, "band_gap_eV": 3.22, "least_direct_gap_eV": 3.22, "magnetic_order": "none"}, "measured": ["Measured at an unlisted temperature: a = 23.543 Å and c = 6.946 Å (Wu et al., Chemical Science, 2019; COD 1550650). The relaxed volume is 1.7% smaller. In the measured cell, the relaxed fractional coordinates put every atom within 0.16 Å of its measured place."], "notes_on_the_results": {"notes": ["Relaxed Na₂SrGeS₄: space group R3c, 48 atoms in the primitive cell, 22.76 Å³ per atom, 3.05 g/cm³", "Neighbours: Na1 has 6 S at 2.79 to 2.93 Å [NaS₆ octahedron, angles 79 to 100°]. Na2 has 6 S at 2.79 to 3.22 Å. Sr has 7 S at 2.98 to 3.19 Å. Ge has 4 S (2 at 2.21, 1 at 2.22 and 1 at 2.24 Å) [GeS₄ tetrahedron, angles 103 to 114°]. S1 has 1 Ge at 2.24 Å, 5 Na at 2.86 to 3.22 Å and 1 Sr at 3.19 Å. S2 has 1 Ge at 2.21 Å and 3 Sr (1 at 2.98, 1 at 3.00 and 1 at 3.03 Å). S3 has 1 Ge at 2.21 Å, 4 Na at 2.80 to 3.11 Å and 1 Sr at 3.15 Å. S4 has 1 Ge at 2.22 Å, 3 Na (2 at 2.79 and 1 at 2.93 Å) and 2 Sr at 3.11 Å. The shortest Na–Na distance is 3.30 Å, Na–Ge 3.38 Å, Na–Sr 3.62 Å and Sr–Ge 3.63 Å.", "DFT ends in this structure both from the starting structure and from a learned potential's guess.", "Formation energy: −1.416 eV per atom, from bcc Na (space group Im-3m), fcc Sr (space group Fm-3m, ferromagnetic in r²SCAN+D3, unlike the real metal; the moments lower it by about 8 meV per atom), Ge (space group Fd-3m) and orthorhombic S₈ (space group Fddd).", "Magnetism: no moments survive from a start with parallel spins.", "Band gap (r²SCAN+D3): 3.22 eV, direct, at Γ."]}, "run_times": {"this_calculation": ["The learned potential PET-MAD, first guess at the structure, which DFT may not use (48 atoms): 16 s on 4 vCPUs (Intel Xeon).", "r²SCAN+D3 single point, 3 runs (48 atoms): from 47 s (54 k-points) to 1.8 min (8 k-points, spin-polarised) on 16 vCPUs (Intel Xeon), summing to 4.2 min.", "r²SCAN+D3 relaxation, 2 runs (48 atoms): 34 s (8 k-points, 6 steps) and 51 s (7 k-points, 5 steps) on 16 vCPUs (Intel Xeon).", "r²SCAN+D3 single point with band energies, 3 runs (48 atoms, 8 k-points): from 30 s (bands at 9 k-points) to 72 s (bands at 26 k-points) on 16 vCPUs, summing to 2.8 min.", "s-dftd3, D3 dispersion energies at several volumes (48 atoms): 1 s on 4 vCPUs (Intel Xeon).", "Together these used 2.3 vCPU-hours."]}}